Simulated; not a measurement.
{"formula": "KNbOI4", "space_group": "C2", "property": "refractive index and optical absorption", "method": {"name": "r²SCAN+rVV10 by independent particles, moved to HSE06's gap, without excitons, local fields, phonons or spin–orbit coupling", "program": "dft", "known_error": "In our tests on 54 crystals with direct gaps over 1.2 eV, it missed the refractive index measured below the gap by 3% on average, while Abbe numbers were about a quarter too high, and absorption near the edge was often only half the measured."}, "notes": ["Local fields would lower the index and the absorption most for light polarised perpendicular to its layers. In our tests on four layered semiconductors, that index less the one within the layers was 0.2 to 0.6 too high, so a large birefringence may be half the real one, and a small one many times too small or of the wrong sign. If p, d or f levels of I form a band edge, spin–orbit coupling mixes them, which can brighten a weak or forbidden transition, though not one that parity forbids, and can shrink the spread between polarisations.", "The onsets share the error of HSE06's gap. We have no test on such crystals, and in our tests on other compounds of early transition metals HSE06 was usually wider than the measured gap, mostly an edge of absorption, by 0.4 to 1.0 eV."], "caution": "Some of these results are doubtful; see the notes after them.", "values": {"refractive_index_at_long_wavelengths": 2.44, "electronic_permittivity": 5.97, "refractive_index_at_589_nm": 2.94, "refractive_index_at_589_nm_by_polarisation": {"along b": 2.31, "at 5° from a": 3.2, "nearly perpendicular to the ab plane": 3.49}, "birefringence_at_long_wavelengths": 0.487, "birefringence_at_589_nm": 1.185, "abbe_number": null, "onset_of_direct_absorption_at_1_per_μm_eV": 1.8, "onset_above_band_gap_eV": 0.32, "onset_of_direct_absorption_at_10_per_μm_eV": 1.92, "direct_absorption_at_589_nm_per_μm": 20, "efficiency_of_an_ideal_solar_cell_0.5_μm_thick_by_direct_absorption_percent": 22.7}, "structure": {"cell": {"a": 14.484, "b": 4.079, "c": 8.121, "beta": 106.6}, "sites": [["K", "2a", 0, 0, 0], ["Nb", "2b", 0, 0.5727, 0.5], ["O", "2b", 0, 0.004, 0.5], ["I", "4c", 0.1411, 0.4973, 0.332], ["I", "4c", 0.1442, 0.4984, 0.8108]], "relaxed_in": "r²SCAN+rVV10", "starting_structure": "a calculated one, made by putting other elements into a structure from the Materials Project or the Crystallography Open Database and relaxing it with the learned potential PET-OMat"}, "ground_state": {"method": "r²SCAN+rVV10", "program": "dft", "energy_above_hull_meV_per_atom": 11, "magnetic_order": "none"}, "notes_on_the_results": {"notes": ["Every transition is moved up by 0.56 eV, which makes the least direct gap 1.51 eV, as in HSE06. The band gap in HSE06 is 1.48 eV, and without phonons nothing is absorbed between the two.", "The transition across r²SCAN+rVV10's least direct gap, at Γ, is forbidden or nearly so: its Kane energy 2|p|²/m is under 0.01 eV. The first transition at that point whose mean Kane energy is 1 eV or more lies 2.60 eV higher.", "Some polarisation reaches 1 per μm at 1.75 eV, and at 1.95 eV all of them do, a spread of 0.19 eV. The first polarisation lies at 3° from a and the last along b, 90° apart.", "Up to 9 eV, the mean ε₂, smoothed by 0.1 eV, has peaks of 5.6 at 2.4 eV, 4.2 at 4.7 eV, 3.6 at 5.5 eV and 6.1 at 8.2 eV.", "Light of 589 nm lies above the direct gap, so the index there is the real part of a complex one, which we haven't tested and which can change fast with the wavelength. The mean index doesn't rise from 656 nm to 486, where it is 3.33 and 2.31, so it has no Abbe number.", "Sunlight (AM1.5G) offers 29.8 mA/cm² above the band gap of 1.48 eV, of which a film 500 nm thick on a mirror, with no reflection at its front, absorbs 21.1. With only the radiative loss of a perfect absorber with that gap, a film's efficiency would be 22.7%.", "Spin–orbit coupling, which is left out, narrows the least direct gap by 0.10 eV, and may move the onsets by as much.", "The remaining notes are on the crystal's structure and ground state.", "At its size, the gap in r²SCAN+rVV10 is typically 20 to 40% too narrow, by our tests, and can be under half the real one."]}, "run_times": {"this_property": ["HSE06 single point with band energies (7 atoms, 80 k-points, bands at 6 k-points): 27 s on 16 vCPUs (AMD EPYC).", "r²SCAN+rVV10 single point with independent-particle optics (7 atoms, 144 k-points, 72-point k-mesh for the optics, 94 bands, k·p interpolation between the k-points): 92 s on 4 vCPUs (Intel Xeon).", "r²SCAN+rVV10 single point with independent-particle optics (7 atoms, 144 k-points, 1 k-point for the optics, 18 empty bands): 85 s on 4 vCPUs (Intel Xeon).", "Together these used 19 vCPU-minutes."]}}